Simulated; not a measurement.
{"material": "amorphous SiO₂/largely crystalline HfO₂ with an oxide layer of 50% Mg and 50% Ti", "family": "dipole layers between amorphous silica and largely crystalline hafnia", "design": {"dopant": "Mg", "codopant": "Ti", "share": 50}, "added_cations_1e14_per_cm2": {"Mg": 3.63, "Ti": 3.63}, "method": "Learned potentials made this structure. NEP89 quenched the two films, and PET-MAD relaxed them, and then, with every mass set to 25 u, melted the middle of the stack at 5000 K, held it at 3200 K for 4.5 ps, cooled it to 1400 K in 9 ps and then to 100 K, and relaxed it. r²SCAN at 500 eV (PAW, Γ point, dipole correction) then relaxed it for up to 12 steps, towards 0.12 eV/Å. Atoms tagged 0 stayed where the potentials put them, and those tagged 2 moved as one body. The undoped stacks' and crystalline oxides' values were calculated beforehand in the DFT code, with the same PAW files. A threshold shift is the vacuum step of a blank, which is the same stack with a layer of HfO₂, less this stack's.", "check_against_measurements": "This method missed its check: for six elements, differences between mean shifts were 0.32 V off, where 0.25 was allowed and predicting no change gives 0.44. That supports a large change's direction, and not its size. The other quantities are unchecked. Measured with Ti alone, in other stacks: about +0.25 V for 1 nm of its oxide (Maeng et al., Applied Physics Letters 96, 082905, 2010).", "limits": "There is no silicon channel, gate metal or fixed charge, and the layer was put at the interface by hand. The potentials have no explicit long-range electrostatics. PET-MAD's energies favour large dipoles more than r²SCAN's do, so it probably exaggerates differences between layers. The slab's free faces can set its gap. The melt's height is fixed by an assumed volume for each oxide, which the added thickness mostly repeats.", "note": "This is one small glass. Its step scatters from glass to glass by 0.6 to 1.2 V, depending on the layer, so only the mean of many is a prediction. A state's shares are as the DFT code divides it among the atoms, and another division would give other shares.", "zero_of_the_shifts": "The blank only adds HfO₂ to HfO₂, which should shift nothing, yet its vacuum step lies 0.26 ± 0.05 V from that of the stack with no layer, for an unknown cause. So the zero of these shifts is unsure by about that much, and those from the blank were mostly more negative than the measured ones. This layer's mean shift is negative from the blank and positive from the stack with no layer, so the calculation doesn't show which way it moves a threshold.", "threshold_shift_of_all_cells_V": {"mean": -0.203, "standard_error": 0.084, "cells": 128, "mean_from_the_stack_with_no_layer": 0.062}, "r2SCAN": {"vacuum_step_hafnia_less_silica_eV": -0.526, "slab_gap_eV": 2.984, "highest_filled_state_shares": {"O": 0.95, "Si": 0.0, "Hf": 0.05, "Ti": 0.0, "Mg": 0.0}, "lowest_empty_state_shares": {"O": 0.25, "Si": 0.0, "Hf": 0.05, "Ti": 0.7, "Mg": 0.0}, "threshold_shift_V": -1.299, "largest_force_left_eV_per_angstrom": 0.067, "dopants": {"Mg": {"effective_coordination_number": 4.29, "oxygen_bond_angstrom": 2.04, "share_of_its_oxygens_on_Si": 0.57, "share_of_its_oxygens_on_Hf": 0.5}, "Ti": {"effective_coordination_number": 3.95, "oxygen_bond_angstrom": 1.834, "share_of_its_oxygens_on_Si": 0.2, "share_of_its_oxygens_on_Hf": 0.6}}, "Si_O_Si_bridges": 42, "oxygens_on_one_Si": 12, "O_O_bonds": 0}, "structure_from_the_learned_potentials": {"cell_angstrom": [10.5, 10.5, 28.0], "elements": "O Si O O O O O O Si Si O O O Si O O O Si O O Si O O O Si Si O Si Si Si Si O O O O O O Si Si O Si O Si O O O O O Si Si O O O Si O O O Si O O Si O Si O O Si Si O O O O O Hf O O O Hf O O O O O O O O O Hf O Hf O O O O O O O Hf O O O O O Hf O Hf O O O Hf O Hf Hf Hf O O O Hf O Hf Hf O O O Hf Hf O Hf O Hf O O Hf O O O Hf O Hf Hf Hf O Hf O O O Ti Mg Ti O O Mg Mg O O O O Ti O O O Mg O Ti O", "tags": "11000011000111110101000110110001100010001001010111000100100101010110100021211122221122221212212211122111121222221212111121122122212211111212211111111111111111111111", "positions_angstrom": [[6.307, 4.603, 12.213], [0.762, 1.174, 9.149], [7.84, 9.416, 5.54], [8.157, 5.403, 7.33], [1.144, 0.239, 5.787], [3.814, 4.537, 5.528], [6.379, 8.556, 10.0], [6.623, 0.797, 9.636], [5.002, 1.686, 6.063], [2.759, 5.348, 6.49], [5.724, 2.92, 5.317], [3.517, 1.102, 11.715], [4.262, 10.096, 9.662], [3.101, 10.33, 10.783], [5.202, 9.353, 13.859], [5.597, 7.433, 12.221], [7.448, 3.324, 8.838], [9.316, 6.673, 10.32], [1.737, 1.59, 7.909], [2.983, 9.08, 11.785], [8.158, 5.497, 5.702], [0.932, 2.723, 5.589], [3.029, 6.828, 5.909], [9.346, 5.305, 9.458], [9.092, 9.601, 13.001], [9.995, 9.21, 8.593], [9.734, 8.19, 9.87], [2.923, 2.226, 12.711], [6.322, 9.556, 6.106], [4.019, 7.942, 6.524], [8.679, 4.283, 8.38], [5.422, 5.998, 9.86], [10.307, 6.274, 11.517], [1.177, 5.092, 6.389], [6.14, 9.698, 7.724], [0.122, 8.522, 5.544], [10.234, 8.436, 12.968], [4.744, 5.787, 8.386], [5.435, 4.437, 5.771], [9.903, 0.354, 8.642], [6.24, 7.126, 10.739], [5.652, 0.36, 5.446], [0.051, 3.935, 6.167], [5.967, 2.124, 12.795], [9.838, 3.474, 7.562], [5.316, 2.97, 10.224], [8.956, 8.503, 7.58], [1.674, 0.191, 10.09], [0.286, 6.912, 12.937], [6.197, 2.269, 9.038], [4.578, 7.365, 7.961], [5.369, 8.294, 5.693], [9.338, 4.465, 5.213], [6.409, 8.329, 13.402], [8.583, 6.984, 5.302], [2.973, 9.179, 6.434], [0.13, 2.339, 10.069], [1.333, 9.26, 6.391], [5.412, 1.902, 7.608], [3.764, 3.631, 12.301], [9.041, 8.372, 5.958], [2.399, 9.005, 14.948], [1.845, 1.586, 6.29], [7.623, 9.025, 12.567], [5.596, 4.886, 7.334], [5.437, 3.335, 11.843], [5.836, 9.904, 9.28], [3.397, 1.702, 5.88], [1.904, 6.785, 13.0], [3.217, 5.222, 8.073], [0.969, 8.95, 7.948], [6.674, 5.241, 5.073], [6.514, 7.764, 22.501], [3.428, 1.906, 14.225], [10.47, 6.025, 22.874], [8.931, 3.381, 12.261], [7.618, 6.182, 16.071], [10.342, 9.962, 17.024], [2.412, 9.522, 22.922], [5.217, 9.513, 22.871], [2.731, 4.266, 21.098], [0.011, 4.277, 20.911], [3.447, 0.835, 16.715], [3.915, 2.624, 19.227], [2.413, 6.016, 22.916], [7.986, 0.767, 21.11], [6.512, 0.764, 22.498], [7.658, 9.518, 22.927], [1.832, 9.866, 16.674], [0.017, 0.768, 20.914], [9.555, 0.425, 12.181], [10.463, 2.529, 22.865], [2.736, 0.766, 21.106], [1.708, 4.022, 14.676], [5.267, 7.758, 20.913], [7.989, 7.771, 21.117], [3.376, 8.217, 13.523], [0.758, 3.35, 17.003], [8.689, 1.276, 17.342], [5.26, 4.263, 20.905], [2.406, 2.52, 22.916], [1.755, 0.475, 18.52], [10.269, 0.714, 18.799], [9.201, 9.626, 19.324], [3.975, 0.708, 18.64], [0.019, 7.782, 20.922], [1.167, 8.158, 17.986], [7.983, 4.272, 21.104], [3.851, 6.015, 21.388], [7.654, 2.518, 22.916], [9.101, 6.021, 21.401], [1.263, 4.27, 22.494], [10.173, 4.309, 15.295], [5.266, 0.76, 20.91], [8.824, 10.017, 14.527], [5.216, 6.009, 22.866], [5.361, 7.746, 18.712], [1.437, 5.444, 18.92], [9.347, 7.873, 18.302], [9.662, 0.829, 15.642], [5.212, 2.516, 22.863], [5.802, 5.816, 17.13], [4.123, 6.084, 19.197], [1.269, 7.771, 22.504], [1.263, 0.77, 22.499], [9.129, 7.379, 16.44], [3.852, 9.517, 21.393], [7.659, 6.014, 22.925], [9.096, 2.522, 21.391], [7.919, 4.753, 14.674], [10.468, 9.529, 22.885], [3.847, 2.517, 21.387], [9.264, 6.081, 19.24], [9.621, 2.571, 19.304], [7.239, 7.854, 18.215], [2.432, 2.666, 15.985], [10.106, 5.901, 13.985], [6.509, 4.265, 22.493], [10.276, 4.374, 18.646], [9.105, 9.521, 21.405], [2.737, 7.769, 21.109], [4.966, 4.214, 18.564], [5.844, 0.53, 17.954], [9.421, 2.577, 14.711], [7.804, 6.63, 11.022], [10.133, 2.172, 11.838], [2.815, 5.074, 13.441], [4.053, 6.036, 16.171], [4.101, 9.307, 19.258], [6.903, 7.383, 14.597], [5.219, 0.932, 14.203], [8.106, 5.192, 12.676], [1.339, 2.413, 12.544], [4.016, 7.695, 17.162], [1.161, 1.013, 15.566], [3.894, 4.026, 16.795], [6.908, 1.73, 17.204], [9.149, 4.813, 16.951], [6.614, 1.74, 15.416], [4.063, 6.357, 14.394], [7.488, 2.886, 13.952], [2.283, 6.058, 16.521], [2.298, 6.788, 18.195], [6.596, 3.289, 18.09]]}, "structure_after_r2SCAN": {"cell_angstrom": [10.5, 10.5, 28.0], "elements": "O Si O O O O O O Si Si O O O Si O O O Si O O Si O O O Si Si O Si Si Si Si O O O O O O Si Si O Si O Si O O O O O Si Si O O O Si O O O Si O O Si O Si O O Si Si O O O O O Hf O O O Hf O O O O O O O O O Hf O Hf O O O O O O O Hf O O O O O Hf O Hf O O O Hf O Hf Hf Hf O O O Hf O Hf Hf O O O Hf Hf O Hf O Hf O O Hf O O O Hf O Hf Hf Hf O Hf O O O Ti Mg Ti O O Mg Mg O O O O Ti O O O Mg O Ti O", "tags": "11000011000111110101000110110001100010001001010111000100100101010110100021211122221122221212212211122111121222221212111121122122212211111212211111111111111111111111", "positions_angstrom": [[6.33, 4.667, 12.109], [0.761, 1.178, 9.146], [7.84, 9.416, 5.54], [8.157, 5.403, 7.33], [1.144, 0.239, 5.787], [3.814, 4.537, 5.528], [6.298, 8.597, 9.993], [6.631, 0.811, 9.63], [5.002, 1.686, 6.063], [2.759, 5.348, 6.49], [5.724, 2.92, 5.317], [3.541, 1.169, 11.605], [4.229, 10.19, 9.541], [3.117, 10.386, 10.711], [5.326, 9.399, 13.795], [5.622, 7.466, 12.194], [7.448, 3.324, 8.838], [9.297, 6.674, 10.322], [1.737, 1.59, 7.909], [3.095, 9.124, 11.688], [8.158, 5.497, 5.702], [0.932, 2.723, 5.589], [3.029, 6.828, 5.909], [9.384, 5.295, 9.465], [9.182, 9.612, 12.926], [9.995, 9.21, 8.593], [9.798, 8.158, 9.869], [2.99, 2.262, 12.654], [6.322, 9.556, 6.106], [4.019, 7.942, 6.524], [8.679, 4.283, 8.38], [5.354, 6.01, 9.87], [10.043, 6.25, 11.71], [1.177, 5.092, 6.389], [6.14, 9.698, 7.724], [0.122, 8.522, 5.544], [10.371, 8.497, 12.927], [4.744, 5.787, 8.386], [5.435, 4.437, 5.771], [9.903, 0.354, 8.642], [6.192, 7.153, 10.695], [5.652, 0.36, 5.446], [0.051, 3.935, 6.167], [6.06, 2.174, 12.73], [9.838, 3.474, 7.562], [5.31, 2.998, 10.182], [8.956, 8.503, 7.58], [1.652, 0.179, 10.075], [0.395, 6.964, 12.949], [6.195, 2.273, 9.03], [4.578, 7.365, 7.961], [5.369, 8.294, 5.693], [9.338, 4.465, 5.213], [6.505, 8.354, 13.333], [8.583, 6.984, 5.302], [2.973, 9.179, 6.434], [0.155, 2.367, 10.042], [1.333, 9.26, 6.391], [5.412, 1.902, 7.608], [3.83, 3.666, 12.252], [9.041, 8.372, 5.958], [2.521, 9.029, 14.828], [1.845, 1.586, 6.29], [7.738, 8.992, 12.473], [5.596, 4.886, 7.334], [5.483, 3.372, 11.796], [5.808, 9.948, 9.261], [3.397, 1.702, 5.88], [2.006, 6.834, 12.729], [3.217, 5.222, 8.073], [0.969, 8.95, 7.948], [6.674, 5.241, 5.073], [6.709, 7.879, 22.377], [3.551, 1.898, 14.133], [10.665, 6.14, 22.75], [8.936, 3.353, 12.126], [7.825, 6.169, 15.908], [10.52, 9.995, 16.922], [2.607, 9.637, 22.797], [5.412, 9.628, 22.746], [2.925, 4.381, 20.973], [0.206, 4.392, 20.787], [3.675, 0.865, 16.585], [4.108, 2.739, 19.095], [2.607, 6.131, 22.791], [8.181, 0.882, 20.986], [6.707, 0.88, 22.373], [7.853, 9.633, 22.803], [2.023, 9.901, 16.58], [0.212, 0.884, 20.79], [9.626, 0.415, 12.063], [10.657, 2.644, 22.741], [2.931, 0.882, 20.982], [1.92, 4.016, 14.576], [5.462, 7.874, 20.788], [8.184, 7.886, 20.992], [3.494, 8.245, 13.404], [0.944, 3.4, 16.901], [8.908, 1.384, 17.203], [5.455, 4.378, 20.781], [2.601, 2.636, 22.792], [1.958, 0.592, 18.377], [10.475, 0.833, 18.676], [9.405, 9.763, 19.208], [4.178, 0.82, 18.522], [0.214, 7.898, 20.797], [1.382, 8.222, 17.852], [8.178, 4.388, 20.98], [4.045, 6.131, 21.264], [7.848, 2.633, 22.792], [9.296, 6.136, 21.276], [1.458, 4.385, 22.37], [10.399, 4.302, 15.19], [5.46, 0.875, 20.786], [8.896, 10.076, 14.432], [5.41, 6.124, 22.742], [5.521, 7.882, 18.615], [1.627, 5.505, 18.784], [9.462, 8.002, 18.194], [9.845, 0.845, 15.526], [5.406, 2.632, 22.739], [6.027, 5.883, 16.983], [4.32, 6.178, 19.068], [1.463, 7.886, 22.38], [1.458, 0.885, 22.375], [9.186, 7.486, 16.356], [4.047, 9.632, 21.269], [7.853, 6.129, 22.801], [9.291, 2.637, 21.267], [8.189, 4.804, 14.446], [10.663, 9.644, 22.761], [4.042, 2.632, 21.262], [9.442, 6.185, 19.1], [9.796, 2.677, 19.182], [7.394, 8.035, 18.233], [2.629, 2.696, 15.909], [10.52, 6.061, 14.202], [6.703, 4.381, 22.369], [10.445, 4.48, 18.529], [9.3, 9.637, 21.281], [2.932, 7.884, 20.985], [5.182, 4.309, 18.443], [6.052, 0.63, 17.849], [9.638, 2.567, 14.526], [7.744, 6.647, 10.858], [10.196, 2.171, 11.818], [2.901, 5.144, 13.325], [4.253, 6.089, 16.043], [4.256, 9.418, 19.125], [7.009, 7.377, 14.485], [5.347, 0.975, 14.181], [8.15, 5.177, 12.451], [1.403, 2.459, 12.496], [4.199, 7.76, 17.027], [1.34, 1.054, 15.488], [4.114, 4.082, 16.669], [7.114, 1.827, 17.101], [9.331, 4.861, 16.8], [6.79, 1.819, 15.32], [4.151, 6.398, 14.26], [7.669, 2.898, 13.831], [2.492, 6.091, 16.408], [2.501, 6.852, 18.071], [6.819, 3.399, 17.969]]}, "run_times": ["melt and quench of 2 cells with the learned potential PET-MAD, 64 runs (164 atoms): 3,174 to 5,339 s each on 4 vCPUs (AMD EPYC, Intel Xeon).", "r²SCAN relaxation, 128 runs (164 atoms): 105 to 850 s each on 16 vCPUs (AMD EPYC, Intel Xeon).", "HSE06 single point, 4 runs (164 atoms): 424 to 1,184 s each on 16 vCPUs (AMD EPYC, Intel Xeon)."]}